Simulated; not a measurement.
{"formula": "LuMn6Ge6", "space_group": "P6/mmm", "property": "magnetic moments under pressure", "method": {"name": "r²SCAN, from cells of slightly less and more volume with the shape and atoms relaxed, at 0 K", "program": "dft", "known_error": "In our tests of r²SCAN on three strongly magnetic metals, the net moment's fall with pressure was within 12% of the measured one in two of them, but three times too small in YFe₂, and in 29 crystals whose d ln m/d ln V was 1 or more, another meta-GGA found no magnetic order in half, and typically differed by a factor of two in the rest."}, "notes": ["r²SCAN can give V, Cr or Mn moments that are too large, or that the real metal lacks, and may then make it far too soft. In one test, on ten metals in which a third or more of the atoms were of those elements and had at least 1 μB, three bulk moduli were 24 to 43% below the measured ones, and the rest within 18%.", "The remaining notes are on the crystal's structure and ground state.", "r²SCAN can give a metal moments that are too large, or that the real one lacks, and can choose the wrong order."], "structure": {"cell": {"a": 5.153, "c": 8.113}, "sites": [["Lu", "1a", 0, 0, 0], ["Mn", "6i", 0.5, 0, 0.2507], ["Ge", "2c", "1/3", "2/3", 0], ["Ge", "2d", "1/3", "2/3", 0.5], ["Ge", "2e", 0, 0, 0.3425]], "relaxed_in": "r²SCAN", "starting_structure": "a measured one from the Crystallography Open Database"}, "values": {"log_moment_slope_with_log_volume": 0.99, "hydrostatic_bulk_modulus_GPa": 136}, "ground_state": {"method": "r²SCAN", "program": "dft", "energy_above_hull_meV_per_atom": 2, "magnetic_order": "antiferromagnetic"}, "notes_on_the_results": {"notes": ["With 2% less and more volume (steps of 0.02 in ln V), and the shape and atoms relaxed, in the same magnetic order, the pressure changes by +2.87 and −2.58 GPa, which is a bulk modulus of 136 GPa. Each 1% of volume changes a by 0.35% and c by 0.29%.", "The integral of the spin density's size, which is 1.29 μB per atom, changes by −1.95% when squeezed and by +2.03% when stretched, so d ln m/d ln V is 0.99."]}, "run_times": {"this_property": ["r²SCAN relaxation in a fixed cell, 5 runs (26 atoms, 300 k-points, spin-polarised): from 33 s (2 steps) to 57 s (3 steps) on 16 vCPUs (AMD EPYC), summing to 3.7 min."]}}